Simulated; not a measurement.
{"formula": "Nb2B3", "space_group": "Cmcm", "property": "Seebeck coefficient against doping and temperature", "of": {"carriers": "holes"}, "method": {"name": "Boltzmann equation at a constant relaxation time, on r²SCAN's bands with spin–orbit coupling", "program": "The DFT code and BoltzTraP2 26.3.1", "known_error": "In our tests on six undoped semimetals at 300 K, it had the wrong sign in four, and missed the measured coefficients by 9 to 177 μV/K. In later tests with the DFT code on ScAs and WSi₂, whose bands overlap by over 1 eV, it had the right signs, and missed their small coefficients by up to 7 μV/K. Our only test on a doped crystal whose bands overlap by over 0.1 eV in r²SCAN was Cu₃SbSe₄, which is really a semiconductor, and there it missed measured coefficients by up to 340 μV/K."}, "notes": ["Each mass is that of one parabolic band with as many holes and the same conductivity or Seebeck coefficient. Those are of the holes alone, and count the undoped crystal's own among them.", "The values without an axis are for grains of all orientations side by side.", "While one sign of carrier conducts, the coefficient depends on how the relaxation time changes with energy, and not on its length. The second set of values has scattering in proportion to the density of states, which in doped crystals missed measurements by more, nearly always falling short, and sometimes had the wrong sign. Among undoped semimetals it had the measured sign in CoSi, NbP, NbAs, TaAs and ScAs, but on r²SCAN's bands not in Fe₂VAl.", "Doping only moves the Fermi level in the static crystal's bands, which is crude at 10²¹ per cm³. Phonon drag and polarons are left out, and whether the crystal can be so doped or so heated isn't calculated."], "caution": "Some of these results are doubtful; see the notes after them.", "values": {"seebeck_coefficient_microvolt_per_K": null}, "structure": {"cell": {"a": 3.308, "b": 19.487, "c": 3.128}, "sites": [["Nb", "4c", 0, 0.0689, 0.25], ["Nb", "4c", 0, 0.7975, 0.25], ["B", "4c", 0, 0.3844, 0.25], ["B", "4c", 0, 0.477, 0.25], ["B", "4c", 0, 0.6652, 0.25]], "relaxed_in": "r²SCAN", "starting_structure": "a calculated one from the Materials Project"}, "ground_state": {"method": "r²SCAN", "program": "dft", "energy_above_hull_meV_per_atom": 0, "magnetic_order": "none"}, "notes_on_the_results": {"notes": ["The interpolation misses further points by about 27 meV, which is more than our check allows. So the figures are only a guide, and aren't counted as this crystal's values.", "The undoped crystal's own electrons and holes change the coefficient by 10 μV/K or more up to 10²⁰ per cm³ at 300 K, up to 10²¹ at 600 K and up to 10²¹ at 900 K, and the second set's often at heavier doping and lower temperature too. Those values, of which some even have their sign reversed, hang on the overlap, and on giving electrons and holes the same relaxation time. r²SCAN can close a real gap.", "The bands have an overlap of 3.60 eV, against an overlap of 3.70 eV without spin–orbit coupling. A narrow gap or an overlap can change much with the method, and these results with it.", "Within 0.3 eV of their top, the valence bands have maxima at the zone-boundary point k = (0.5, 0.5, 0.5) (one valley). Here k is in the reciprocal axes of the conventional cell. Valleys with a barrier of under 15 meV between them count as one.", "BoltzTraP2 interpolated the bands from 767 k-points that symmetry leaves distinct, and misses further points in and around the overlap by about 27 meV.", "If the real crystal has a gap, even HSE06 may leave it too narrow or closed, since the structure was relaxed without one, which can move the bonds that set it.", "The undoped values hang on the overlap, and the coefficient above all on the assumption that electrons and holes have the same relaxation time.", "The highest power factor is sought among the dopings of 10¹⁷ to 10²¹ per cm³ that give the coefficient the carriers' own sign, and leave the Fermi level within 0.5 eV of the overlap. At 300 and 600 K it is still rising at one of those limits. At 900 K there is no such doping. At 300 and 600 K its coefficient is under 100 μV/K in size, so the carriers' own conduction of heat would leave a poor thermoelectric."]}, "run_times": {"this_property": ["r²SCAN+SOC single point with band energies, 4 runs (10 atoms, 640 k-points): from 17 s (bands at 90 k-points) to 27 s (bands at 255 k-points) on 16 vCPUs (AMD EPYC), summing to 91 s.", "BoltzTraP2, band interpolation and Boltzmann transport (10 atoms, 16 bands, 767 irreducible k-points): 47 s on 4 vCPUs (Intel Xeon).", "BoltzTraP2, band interpolation and search for valleys (10 atoms, 16 bands, 767 irreducible k-points): 31 s on 4 vCPUs (Intel Xeon).", "Together these used 29 vCPU-minutes."]}}